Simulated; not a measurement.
{"material": "amorphous Al₂O₃ on monolayer MoS₂", "family": "amorphous insulators on monolayer channels", "design": {"channel": "MoS2", "host": "Al", "guest": "Al", "share": 0.4, "nitrogen": 0}, "what": "one periodic stack of amorphous Al₂O₃ and monolayer MoS₂, with two interfaces", "formula": "Al54Mo12H8O85S24", "method": "A stack is periodic, with one perfect trigonal prismatic sheet of 12 formula units between the two faces of a film of the insulator. The film was melted and quenched alone by the learned potential PET-MAD, with every mass set to 25 u, and four hydrogens on each face, which extra anions balance (two H₂O in an oxide). Restraints kept it within 21 Å, the anions apart, and each hydrogen on an anion near its face. That potential, with D3's dispersion, laid the sheet on the film and set the stack's height. Then r²SCAN+rVV10 relaxed its atoms for up to about eight steps at Γ, and r²SCAN at one other k-point lined up the sheet and the film's middle by the potentials at their atoms. The insulator's edges are medians over 6 cells of the glass alone, which PET-MAD quenched and r²SCAN relaxed. They are from PBE0 with 1/ε∞ of exact exchange, in one snapshot of PET-MAD's zero-point and 300 K vibrations. The sheet is cut from the 2H crystal, as r²SCAN+rVV10 relaxes that. Its edges are the free sheet's in HSE06, each moved as spin–orbit coupling moves r²SCAN's. The code is our DFT code, but for the crystal, the spin–orbit shifts and the glass's ε∞, which are VASP's.", "check_against_measurements": {"summary": "This method failed its check, against 20 barriers for holes by photoemission on MoS₂ and WS₂ of one or more layers. A change of insulator was 1.31 eV off (root mean square), where 0.5 was allowed and predicting no change gives 1.28. The values were 1.0 eV off, and the worst, one each of TiO₂ and ZnO, 2.5 eV. Three changes of channel on silica were 0.95 eV off, against 0.57. Six conduction edges by internal photoemission were from 0.4 eV too low to 1.4 eV too high. These figures are from before hydrogen was tethered to the anions in the melt. The channel's gap, which the barrier for electrons subtracts, is unchecked, as are the density, the permittivity and the bonds.", "properties": {}}, "caveats": ["The barriers rest on the dipoles of the film's faces, which the potential and the assumed amount of hydrogen set, and the standard errors leave that out. The potential feels no long-range field, and nothing keeps a film unpolarised. So a stack's barriers are for the film's middle, between faces whose own can differ by 2 eV. An insulator that is grown on a sheet may meet it quite differently, and its screening of the sheet's gap isn't included.", "A stack has a gap if r²SCAN gives it over 0.3 eV at its one k-point. The others are averaged in, and the mean is unsound if they are the majority.", "By our own rule, a cell is partly crystallised if its cations' strongest Bragg peak is over half a perfect crystal's. Glassy ones have 0.15 to 0.4 of it, and some lie between.", "The hybrid's gaps of these glasses can miss those of real films by about 2 eV either way. Silica's is 9.9 eV against a measured 8.9 (Afanas'ev and Stesmans, 2000).", "The quick quench leaves defects in some films, such as molecules of water, or silicon with under four anions."], "against_photoemission": "In this design's mean, the insulator's conduction edge over the channel's valence edge is 0.23 eV above one group's measured value, and the barrier for holes is 0.39 eV below one group's measured value. In this design's estimate for four sheets, against channels of more than one layer, the barrier for holes is 0.30 eV above the median of 2 series of measurements (whose values span 0.0 eV).", "this_stack": {"electron_barrier_ev": 2.527, "hole_barrier_ev": 2.635, "r2scan_gap_at_one_k_point_ev": 2.114}, "mean_of_all_stacks": {"electron_barrier_ev": 2.238, "hole_barrier_ev": 2.924, "percent_with_a_gap": 100.0}, "partly_crystallised": false, "strongest_bragg_peak_of_the_cations": 0.215, "closest_pair_across_without_hydrogen": {"atoms": "S–O", "angstrom": 2.78}, "hydrogens_on_no_anion": 0, "quench_ps": 14.4, "structure_from_learned_potential": {"lattice_angstrom": [[11.0, 0.0, 0.0], [-5.5, 9.526, 0.0], [0.0, 0.0, 24.845]], "sites_fractional": [["Mo", 0.1822, 0.651, 0.0596], ["S", 0.8497, 0.3175, 0.9965], ["S", 0.849, 0.3151, 0.1221], ["Mo", 0.3494, 0.9845, 0.0591], ["S", 0.0162, 0.6506, 0.9971], ["S", 0.017, 0.6527, 0.1225], ["Mo", 0.1824, 0.1509, 0.0589], ["S", 0.8495, 0.8164, 0.9964], ["S", 0.8503, 0.8188, 0.1212], ["Mo", 0.349, 0.4843, 0.0591], ["S", 0.0167, 0.1515, 0.9963], ["S", 0.0155, 0.1504, 0.1212], ["Mo", 0.5162, 0.8175, 0.0589], ["S", 0.1822, 0.4848, 0.9968], ["S", 0.182, 0.4839, 0.1218], ["Mo", 0.5162, 0.3164, 0.0592], ["S", 0.1833, 0.9849, 0.9964], ["S", 0.183, 0.9855, 0.1215], ["Mo", 0.6833, 0.6496, 0.0593], ["S", 0.3496, 0.3181, 0.9966], ["S", 0.349, 0.3177, 0.1217], ["Mo", 0.8497, 0.9845, 0.0584], ["S", 0.5163, 0.6505, 0.9967], ["S", 0.5161, 0.6509, 0.1217], ["Mo", 0.6829, 0.1504, 0.0588], ["S", 0.3483, 0.8171, 0.9967], ["S", 0.3497, 0.8182, 0.1217], ["Mo", 0.8515, 0.4834, 0.0602], ["S", 0.5161, 0.1504, 0.9963], ["S", 0.5165, 0.1504, 0.1216], ["Mo", 0.017, 0.8179, 0.0591], ["S", 0.6868, 0.4829, 0.9985], ["S", 0.6827, 0.4819, 0.1217], ["Mo", 0.0155, 0.3168, 0.0591], ["S", 0.6827, 0.9839, 0.9959], ["S", 0.6837, 0.9845, 0.1212], ["O", 0.0063, 0.6149, 0.6076], ["Al", 0.4575, 0.5307, 0.4758], ["Al", 0.9031, 0.0378, 0.4619], ["O", 0.1164, 0.904, 0.8475], ["O", 0.7091, 0.2784, 0.7489], ["O", 0.7567, 0.1687, 0.5568], ["O", 0.4922, 0.9606, 0.7499], ["Al", 0.4478, 0.2689, 0.3866], ["Al", 0.9506, 0.9872, 0.3299], ["Al", 0.6383, 0.2189, 0.5892], ["Al", 0.5857, 0.9896, 0.6871], ["O", 0.5536, 0.8743, 0.5426], ["Al", 0.9403, 0.2335, 0.56], ["O", 0.1862, 0.8729, 0.686], ["O", 0.0085, 0.1205, 0.5846], ["O", 0.6696, 0.6032, 0.2264], ["Al", 0.2322, 0.8243, 0.837], ["Al", 0.1232, 0.5492, 0.6166], ["Al", 0.6439, 0.5846, 0.8429], ["O", 0.2891, 0.3738, 0.5991], ["O", 0.1824, 0.6109, 0.6839], ["O", 0.7216, 0.0106, 0.4573], ["O", 0.1206, 0.3204, 0.3906], ["O", 0.2792, 0.153, 0.5448], ["Al", 0.9392, 0.7256, 0.3391], ["Al", 0.6972, 0.4701, 0.5003], ["O", 0.2309, 0.8164, 0.5557], ["O", 0.4472, 0.8561, 0.6499], ["Al", 0.4755, 0.7778, 0.3072], ["Al", 0.7078, 0.2726, 0.4157], ["O", 0.5844, 0.1436, 0.462], ["Al", 0.329, 0.9683, 0.7391], ["O", 0.0235, 0.379, 0.5981], ["O", 0.8182, 0.2171, 0.3842], ["O", 0.5079, 0.8675, 0.2488], ["O", 0.0468, 0.6943, 0.2875], ["Al", 0.9102, 0.9372, 0.5773], ["Al", 0.1101, 0.5962, 0.3289], ["O", 0.9447, 0.2227, 0.7486], ["Al", 0.7257, 0.022, 0.3836], ["Al", 0.5053, 0.5436, 0.7315], ["O", 0.4061, 0.2534, 0.4559], ["O", 0.5908, 0.5052, 0.9048], ["O", 0.8813, 0.835, 0.2893], ["O", 0.8106, 0.0598, 0.3103], ["O", 0.7504, 0.777, 0.8661], ["O", 0.7447, 0.6229, 0.3481], ["Al", 0.9915, 0.2774, 0.8271], ["O", 0.8037, 0.4344, 0.4549], ["Al", 0.7839, 0.591, 0.7351], ["O", 0.9276, 0.5191, 0.7176], ["O", 0.6405, 0.9404, 0.8205], ["O", 0.223, 0.7861, 0.7687], ["O", 0.742, 0.516, 0.81], ["O", 0.963, 0.7392, 0.7542], ["O", 0.4155, 0.4041, 0.3608], ["O", 0.1243, 0.6362, 0.8623], ["Al", 0.7985, 0.959, 0.843], ["Al", 0.6025, 0.2847, 0.6955], ["Al", 0.2888, 0.2011, 0.7182], ["O", 0.3265, 0.3654, 0.7408], ["O", 0.8299, 0.8969, 0.5133], ["Al", 0.628, 0.0441, 0.5076], ["O", 0.6083, 0.1388, 0.6559], ["O", 0.5904, 0.3123, 0.5372], ["O", 0.1984, 0.1244, 0.6578], ["O", 0.7204, 0.9527, 0.699], ["O", 0.3098, 0.2539, 0.8504], ["Al", 0.5321, 0.0318, 0.831], ["O", 0.5216, 0.6125, 0.5396], ["O", 0.9395, 0.9434, 0.6856], ["O", 0.9006, 0.9601, 0.7877], ["Al", 0.0327, 0.736, 0.556], ["O", 0.3995, 0.8387, 0.8498], ["Al", 0.655, 0.7944, 0.5443], ["Al", 0.2513, 0.0876, 0.8322], ["O", 0.3645, 0.0255, 0.816], ["O", 0.308, 0.639, 0.5953], ["Al", 0.754, 0.79, 0.6771], ["O", 0.0391, 0.8962, 0.3673], ["O", 0.3026, 0.6884, 0.3418], ["O", 0.6048, 0.5209, 0.4525], ["O", 0.5586, 0.6766, 0.3162], ["O", 0.0438, 0.7246, 0.4841], ["O", 0.6882, 0.6952, 0.7398], ["O", 0.3502, 0.7804, 0.4614], ["O", 0.0351, 0.4244, 0.3102], ["Al", 0.7103, 0.6911, 0.2858], ["O", 0.6032, 0.2889, 0.3688], ["Al", 0.9804, 0.5678, 0.4449], ["Al", 0.2477, 0.2179, 0.4863], ["O", 0.9826, 0.2209, 0.4914], ["O", 0.5495, 0.8909, 0.3656], ["Al", 0.2271, 0.2749, 0.3518], ["O", 0.7055, 0.3743, 0.6324], ["Al", 0.0895, 0.6916, 0.719], ["Al", 0.1997, 0.1991, 0.596], ["Al", 0.3681, 0.6812, 0.6778], ["Al", 0.1679, 0.0059, 0.4122], ["O", 0.8144, 0.6631, 0.6635], ["O", 0.6266, 0.199, 0.8551], ["Al", 0.4013, 0.8552, 0.5795], ["Al", 0.8935, 0.3568, 0.7434], ["O", 0.9069, 0.1274, 0.8655], ["O", 0.1744, 0.0586, 0.7641], ["O", 0.6008, 0.4419, 0.7169], ["Al", 0.2335, 0.824, 0.4844], ["Al", 0.5714, 0.5754, 0.3767], ["O", 0.2779, 0.3938, 0.4823], ["Al", 0.9715, 0.2619, 0.3395], ["O", 0.094, 0.5122, 0.4616], ["Al", 0.7274, 0.3461, 0.8176], ["O", 0.4782, 0.6398, 0.4204], ["O", 0.9089, 0.3824, 0.8169], ["Al", 0.8877, 0.0449, 0.7284], ["O", 0.4249, 0.6776, 0.7445], ["Al", 0.314, 0.3909, 0.8136], ["O", 0.2736, 0.1439, 0.3667], ["O", 0.7428, 0.8293, 0.607], ["O", 0.4834, 0.051, 0.5552], ["O", 0.4878, 0.5391, 0.809], ["Al", 0.1137, 0.3715, 0.4565], ["Al", 0.0179, 0.8956, 0.7866], ["O", 0.8134, 0.5986, 0.5481], ["Al", 0.4775, 0.8076, 0.791], ["Al", 0.8196, 0.5488, 0.6165], ["Al", 0.0869, 0.9383, 0.6583], ["O", 0.0097, 0.6304, 0.3786], ["Al", 0.403, 0.5449, 0.5962], ["O", 0.4193, 0.1537, 0.7158], ["O", 0.0281, 0.8782, 0.5909], ["O", 0.0718, 0.1695, 0.3135], ["Al", 0.4105, 0.7514, 0.4045], ["Al", 0.4448, 0.1512, 0.5037], ["O", 0.4789, 0.6034, 0.6604], ["O", 0.8701, 0.9893, 0.3921], ["O", 0.0935, 0.0816, 0.456], ["O", 0.2795, 0.9866, 0.4577], ["O", 0.1674, 0.4038, 0.8303], ["H", 0.7596, 0.0494, 0.2774], ["H", 0.465, 0.8373, 0.2142], ["H", 0.743, 0.6331, 0.2003], ["H", 0.0493, 0.7093, 0.2494], ["H", 0.7641, 0.7703, 0.9045], ["H", 0.5106, 0.4118, 0.9046], ["H", 0.1666, 0.5764, 0.8548], ["H", 0.0282, 0.5753, 0.8493]]}, "structure_after_r2scan": {"lattice_angstrom": [[11.0, 0.0, 0.0], [-5.5, 9.526, 0.0], [0.0, 0.0, 24.845]], "sites_fractional": [["Mo", 0.2269, 0.6399, 0.0555], ["S", 0.8939, 0.3078, 0.9922], ["S", 0.8937, 0.3053, 0.1183], ["Mo", 0.3938, 0.9739, 0.0553], ["S", 0.0598, 0.6394, 0.993], ["S", 0.0611, 0.6413, 0.1187], ["Mo", 0.2267, 0.1401, 0.0552], ["S", 0.8925, 0.8059, 0.9922], ["S", 0.8934, 0.8072, 0.1179], ["Mo", 0.3938, 0.474, 0.0551], ["S", 0.0607, 0.1403, 0.9919], ["S", 0.0599, 0.1399, 0.1179], ["Mo", 0.5604, 0.8071, 0.0554], ["S", 0.227, 0.4739, 0.9921], ["S", 0.2267, 0.4729, 0.118], ["Mo", 0.5606, 0.3066, 0.0554], ["S", 0.2274, 0.9736, 0.992], ["S", 0.2267, 0.9735, 0.118], ["Mo", 0.7261, 0.6396, 0.0555], ["S", 0.3936, 0.3064, 0.9929], ["S", 0.3935, 0.3071, 0.1181], ["Mo", 0.8937, 0.9739, 0.0548], ["S", 0.5603, 0.6414, 0.9928], ["S", 0.5596, 0.6405, 0.1181], ["Mo", 0.727, 0.1403, 0.0548], ["S", 0.3934, 0.8066, 0.9925], ["S", 0.3936, 0.807, 0.118], ["Mo", 0.8944, 0.4732, 0.0563], ["S", 0.5599, 0.1402, 0.9922], ["S", 0.5607, 0.1399, 0.1181], ["Mo", 0.0602, 0.8068, 0.0551], ["S", 0.7293, 0.4732, 0.9934], ["S", 0.7269, 0.4731, 0.1184], ["Mo", 0.0603, 0.3064, 0.0549], ["S", 0.7264, 0.9732, 0.9918], ["S", 0.7277, 0.9742, 0.1179], ["O", 0.9949, 0.6198, 0.6089], ["Al", 0.4461, 0.5343, 0.4767], ["Al", 0.8921, 0.0413, 0.4627], ["O", 0.1057, 0.907, 0.849], ["O", 0.699, 0.2829, 0.7501], ["O", 0.7457, 0.1728, 0.5575], ["O", 0.4813, 0.9644, 0.7518], ["Al", 0.4363, 0.2708, 0.3871], ["Al", 0.9357, 0.9891, 0.3297], ["Al", 0.6265, 0.2222, 0.5903], ["Al", 0.5744, 0.9935, 0.6887], ["O", 0.5433, 0.8785, 0.5438], ["Al", 0.9295, 0.2382, 0.5605], ["O", 0.1769, 0.8775, 0.6864], ["O", 0.9983, 0.1261, 0.5854], ["O", 0.6545, 0.5872, 0.229], ["Al", 0.221, 0.8261, 0.8384], ["Al", 0.1123, 0.5545, 0.6178], ["Al", 0.6356, 0.586, 0.8446], ["O", 0.2805, 0.378, 0.6005], ["O", 0.172, 0.6155, 0.685], ["O", 0.7104, 0.0136, 0.4581], ["O", 0.1098, 0.3234, 0.391], ["O", 0.2685, 0.1571, 0.5457], ["Al", 0.9271, 0.7289, 0.3399], ["Al", 0.6857, 0.4737, 0.5012], ["O", 0.2199, 0.82, 0.5567], ["O", 0.4369, 0.8596, 0.6513], ["Al", 0.4647, 0.7794, 0.308], ["Al", 0.6968, 0.2756, 0.4165], ["O", 0.5732, 0.1467, 0.4626], ["Al", 0.3171, 0.9727, 0.7406], ["O", 0.0142, 0.3856, 0.5975], ["O", 0.8075, 0.2202, 0.3849], ["O", 0.4975, 0.8688, 0.2494], ["O", 0.0346, 0.6974, 0.2883], ["Al", 0.8993, 0.9423, 0.5792], ["Al", 0.0985, 0.6003, 0.3297], ["O", 0.9337, 0.2264, 0.7501], ["Al", 0.7144, 0.0248, 0.3843], ["Al", 0.4948, 0.5479, 0.7329], ["O", 0.3947, 0.2564, 0.4565], ["O", 0.5884, 0.4907, 0.9038], ["O", 0.8665, 0.8353, 0.2895], ["O", 0.7972, 0.0599, 0.3109], ["O", 0.7415, 0.7783, 0.8677], ["O", 0.7328, 0.6243, 0.3493], ["Al", 0.9808, 0.281, 0.8285], ["O", 0.7919, 0.4375, 0.4558], ["Al", 0.7733, 0.5952, 0.7357], ["O", 0.9174, 0.5234, 0.7189], ["O", 0.6308, 0.9431, 0.8219], ["O", 0.2104, 0.7917, 0.7699], ["O", 0.7343, 0.5215, 0.8096], ["O", 0.9524, 0.7451, 0.7539], ["O", 0.4035, 0.4059, 0.3612], ["O", 0.1133, 0.636, 0.8617], ["Al", 0.7887, 0.962, 0.8446], ["Al", 0.5919, 0.2889, 0.6966], ["Al", 0.2784, 0.2058, 0.7195], ["O", 0.3164, 0.37, 0.7427], ["O", 0.8204, 0.9022, 0.5148], ["Al", 0.6166, 0.0474, 0.5083], ["O", 0.5966, 0.1421, 0.657], ["O", 0.5794, 0.3162, 0.5381], ["O", 0.1884, 0.1293, 0.6591], ["O", 0.7087, 0.9559, 0.701], ["O", 0.2981, 0.2575, 0.852], ["Al", 0.5222, 0.0356, 0.8307], ["O", 0.5106, 0.617, 0.5406], ["O", 0.9284, 0.9487, 0.686], ["O", 0.8915, 0.9645, 0.7892], ["Al", 0.0214, 0.7406, 0.5572], ["O", 0.3883, 0.8409, 0.8506], ["Al", 0.6448, 0.7988, 0.5453], ["Al", 0.2414, 0.0911, 0.834], ["O", 0.3546, 0.0297, 0.8178], ["O", 0.2973, 0.6434, 0.5963], ["Al", 0.7424, 0.7939, 0.6782], ["O", 0.0262, 0.8993, 0.3676], ["O", 0.291, 0.6924, 0.3425], ["O", 0.5931, 0.524, 0.4533], ["O", 0.5468, 0.677, 0.3158], ["O", 0.0326, 0.7273, 0.4853], ["O", 0.6771, 0.6994, 0.7408], ["O", 0.3412, 0.787, 0.4623], ["O", 0.0237, 0.4285, 0.3108], ["Al", 0.6974, 0.6871, 0.2858], ["O", 0.5919, 0.291, 0.3695], ["Al", 0.9684, 0.5713, 0.4457], ["Al", 0.2364, 0.221, 0.4869], ["O", 0.971, 0.2249, 0.4917], ["O", 0.5387, 0.8926, 0.3662], ["Al", 0.2151, 0.2765, 0.3521], ["O", 0.6943, 0.3782, 0.6333], ["Al", 0.0787, 0.6963, 0.7199], ["Al", 0.1897, 0.2036, 0.5971], ["Al", 0.3573, 0.685, 0.6794], ["Al", 0.1552, 0.0081, 0.4125], ["O", 0.8013, 0.6663, 0.6641], ["O", 0.6169, 0.2022, 0.8558], ["Al", 0.3903, 0.8582, 0.5807], ["Al", 0.8831, 0.3611, 0.7446], ["O", 0.8978, 0.1309, 0.8671], ["O", 0.1658, 0.0609, 0.7653], ["O", 0.5894, 0.4458, 0.7179], ["Al", 0.2226, 0.8281, 0.4853], ["Al", 0.5593, 0.577, 0.3775], ["O", 0.2664, 0.397, 0.483], ["Al", 0.9614, 0.2663, 0.3404], ["O", 0.0837, 0.5163, 0.4603], ["Al", 0.7172, 0.3506, 0.819], ["O", 0.4658, 0.642, 0.4208], ["O", 0.8986, 0.3863, 0.8182], ["Al", 0.8766, 0.0483, 0.7299], ["O", 0.4125, 0.6797, 0.7462], ["Al", 0.3039, 0.3957, 0.8153], ["O", 0.262, 0.1461, 0.3671], ["O", 0.7311, 0.8339, 0.6083], ["O", 0.4721, 0.0548, 0.556], ["O", 0.4786, 0.5432, 0.8117], ["Al", 0.1025, 0.3748, 0.4569], ["Al", 0.0076, 0.8986, 0.7882], ["O", 0.8017, 0.602, 0.5489], ["Al", 0.468, 0.8093, 0.793], ["Al", 0.8077, 0.5527, 0.6173], ["Al", 0.0767, 0.9431, 0.6597], ["O", 0.9969, 0.6333, 0.3792], ["Al", 0.3923, 0.5493, 0.5973], ["O", 0.4089, 0.1584, 0.7172], ["O", 0.0171, 0.8829, 0.5922], ["O", 0.0591, 0.1721, 0.3137], ["Al", 0.3988, 0.7545, 0.4053], ["Al", 0.4345, 0.1559, 0.5045], ["O", 0.4677, 0.6074, 0.6618], ["O", 0.8594, 0.993, 0.3928], ["O", 0.0824, 0.0854, 0.4563], ["O", 0.2668, 0.9895, 0.4581], ["O", 0.1568, 0.4085, 0.8314], ["H", 0.7454, 0.0483, 0.2781], ["H", 0.4642, 0.837, 0.2136], ["H", 0.7149, 0.5576, 0.2132], ["H", 0.049, 0.7275, 0.2514], ["H", 0.7725, 0.7752, 0.9041], ["H", 0.5046, 0.4002, 0.9], ["H", 0.1565, 0.5762, 0.8553], ["H", 0.0175, 0.5732, 0.8486]]}, "definitions": "The barrier for holes is the channel's valence edge less the insulator's, and that for electrons is the insulator's conduction edge less the channel's. By our own rule, the glass's valence edge passes over one filled level for every 20 anions, which in oxides usually puts it 0.2 to 0.7 eV under the highest, and with nitrogen can put it further. Its conduction edge passes over up to as many empty levels that are spread over fewer than ten atoms.", "run_times": ["r²SCAN and HSE06 on the channel in our DFT code, 2 runs (3 to 12 atoms): 8 to 30 s each on 16 vCPUs (AMD EPYC, Intel Xeon).", "melt, quench and vibrations of the glass with PET-MAD, 6 runs (125 atoms): 1,840 to 2,189 s each on 4 vCPUs (Intel Xeon).", "r²SCAN relaxation of the glass in our DFT code, 6 runs (125 atoms): 111 to 282 s each on 16 vCPUs (AMD EPYC, Intel Xeon).", "levels of the glass in our DFT code, once with HSE06 and twice with dielectric-dependent PBE0, 6 runs (125 atoms): 141 to 354 s each on 16 vCPUs (AMD EPYC, Intel Xeon).", "melt and quench of the film with PET-MAD, 16 runs (147 atoms): 1,291 to 2,036 s each on 4 vCPUs (AMD EPYC, Intel Xeon).", "relaxation of the sheet on the film with PET-MAD and D3, 16 runs (183 atoms): 588 to 956 s each on 4 vCPUs (AMD EPYC).", "r²SCAN+rVV10 relaxation of the stack in our DFT code, 16 runs (183 atoms): 47 to 216 s each on 16 vCPUs (AMD EPYC, Intel Xeon)."]}